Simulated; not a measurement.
{"property": "migration barrier of a dopant or an impurity", "host": "BeO", "host_structure": "wurtzite", "guest": "Ta", "defect": "interstitial Ta", "charge": 5, "unpaired_electrons": 0, "choice_of_charge": "A rough first look in r²SCAN tried the charges +5, +4, +3 and +2. This one was taken as the lowest of those over part of the gap. It needn't be the stable one at a given Fermi level.", "definition": "The highest point of the lowest path that was found on which the guest can travel without end in at least one direction, counted from the defect's lowest form (a form is a relaxed local minimum), at a fixed charge and spin. As for diffusion in equilibrium, the path needn't pass through that form, though a guest that starts there has to get out of it first. The guest may take a host atom's site while that atom stays beside it (within 3.3 Å for the lowest form, unless the path has a lower one, and about 4.6 Å on the way, or 0.3 Å more in the larger cell). It leaves out the energy to form the defect, and any trapping at others.", "method": "Plane-wave PAW DFT in our DFT code, on the host's r²SCAN lattice, with the supercell fixed and all atoms free. Forms were relaxed from many starts and joined by climbing-image elastic bands, in r²SCAN at 420 eV, in 144 sites with one mean-value k-point. The search then went on from its low forms and hops in 432 sites with the Γ point. In all it took 188 relaxations and 201 bands in r²SCAN. r²SCAN's barrier is from single points on the deciding structures, at 520 eV with one mean-value k-point. HSE06's adds to each of those the change from r²SCAN to HSE06 in the 144-site cell, where both relaxed the forms and the bands. HSE06 had no search of its own. The barrier has no spin polarisation. Single points at 420 eV, with the searches' k-points, then tested the lowest form and the highest saddle against r²SCAN's triplet and, if that lay under 2.5 eV above, against a start with opposite spins. Warnings about magnetism can come from those. A charged cell has a uniform background, and no correction, which would nearly cancel in a barrier. There is no zero-point, thermal, spin–orbit or added dispersion term.", "known_errors": "Against measured barriers of interstitials, r²SCAN missed 13 in covalent semiconductors, mostly silicon, by 0.11 eV on average (at worst 0.75 too low); 5 of H, Li and He in TiO₂, SnO₂ and In₂O₃ by 0.42 eV on average (at worst 1.15 too low); and 10 loosely measured ones, most in nitrides, by 0.43 eV on average (at worst 1.15 too low). HSE06 did about as well. None was of a halogen or in HfO₂, ZrO₂ or Al₂O₃, and a measured barrier can include trapping or be along a harder direction. The search can miss a lower form or path. A second one, with other random starts and twice the effort, moved 3 of 97 barriers by over 0.1 eV. VASP, on the same structures, came within 0.02 eV of 18 r²SCAN barriers of closed-shell defects in hosts with a gap, on average, and 0.11 at worst.", "doubts": ["Some of these results are doubtful; see the notes after them."], "migration_barrier_eV": {"r2SCAN": 2.13, "HSE06": 2.12}, "r2SCAN_barrier_is_for_travel": "within the (0 0 1) plane", "directions": {"about": "These are r²SCAN's as relaxed, and those by extent count from form A. Directions and planes are in the conventional cell, and stand for their equivalents, which together may span more dimensions than one path does. All but the lowest had a lighter search, and so are upper bounds.", "r2SCAN_barriers_by_extent_of_travel_eV": {"within the (0 0 1) plane": 2.13, "in all three dimensions": 2.27}, "if_it_never_rests_on_a_host_site": {"r2SCAN_barrier_eV": 0.93, "from_a_form_whose_r2SCAN_energy_is_eV": 1.34, "which_is": "Ta between the sites. Nearest to the guest are 6 O at 1.88 to 2.03 Å."}}, "path": {"about": "Structures and energies here are r²SCAN's as relaxed, before the final single points, and energies count from form A. A letter stands for all of a form's copies by symmetry, and a hop may be taken either way. Up to five of the lowest forms are listed, with those on the path. Other atoms than those named may lie well off their sites.", "forms": {"A": {"r2SCAN_energy_eV": 0.0, "is": "Ta on a site of Be, with a displaced Be atom 3.4 Å from it. Nearest to the guest are 5 O at 1.85 to 2.10 Å."}, "B": {"r2SCAN_energy_eV": 0.22, "is": "Ta on a site of Be, with a displaced Be atom 3.2 Å from it. Nearest to the guest are 4 O at 1.84 to 1.90 Å and 1 O at 2.13 Å."}, "C": {"r2SCAN_energy_eV": 0.4, "is": "Ta on a site of Be, with a displaced Be atom 4.1 Å from it. Nearest to the guest are 4 O at 1.82 to 1.92 Å and 1 O at 2.13 Å."}, "D": {"r2SCAN_energy_eV": 0.42, "is": "Ta on a site of Be, with a displaced Be atom 3.7 Å from it. Nearest to the guest are 4 O at 1.84 to 1.86 Å and 1 O at 2.28 Å."}, "E": {"r2SCAN_energy_eV": 1.34, "is": "Ta between the sites. Nearest to the guest are 6 O at 1.88 to 2.03 Å."}, "F": {"r2SCAN_energy_eV": 1.44, "is": "Ta on a site of Be, with a displaced Be atom 3.1 Å from it. Nearest to the guest are 4 O at 1.83 to 1.93 Å and 1 O at 2.14 Å."}, "G": {"r2SCAN_energy_eV": 1.49, "is": "Ta 0.6 Å from a site of Be, with a displaced Be atom 2.6 Å from it. Nearest to the guest are 4 O at 1.80 to 1.96 Å and 1 O at 2.24 Å."}, "H": {"r2SCAN_energy_eV": 1.5, "is": "Ta on a site of Be, with a displaced Be atom 2.5 Å from it. Nearest to the guest are 4 O at 1.83 to 1.89 Å and 1 O at 2.25 Å."}, "I": {"r2SCAN_energy_eV": 1.9, "is": "Ta 0.9 Å from a site of Be, with a displaced Be atom 2.7 Å from it. Nearest to the guest are 3 O at 1.84 to 1.90 Å and 3 O at 2.15 to 2.22 Å."}, "J": {"r2SCAN_energy_eV": 1.95, "is": "Ta between the sites. Nearest to the guest are 6 O at 1.84 to 2.15 Å."}}, "hops": [{"hop": 1, "between": ["B", "D"], "largest_moves": "Be by 1.4 Å and Be by 1.2 Å", "r2SCAN_energies_along_it_eV": [0.22, 0.47, 0.62, 0.55, 0.42]}, {"hop": 2, "between": ["A", "B"], "largest_moves": "Be by 0.9 Å", "r2SCAN_energies_along_it_eV": [0.0, 0.08, 0.15, 0.31, 0.22]}, {"hop": 3, "between": ["A", "C"], "largest_moves": "Be by 1.3 Å and Be by 1.3 Å", "r2SCAN_energies_along_it_eV": [0.0, 0.29, 0.57, 0.55, 0.48, 0.4]}, {"hop": 4, "between": ["C", "I"], "largest_moves": "Be by 1.7 Å, Be by 1.5 Å, Ta by 1.1 Å and Be by 1.0 Å", "r2SCAN_energies_along_it_eV": [0.4, 0.53, 0.97, 1.48, 1.6, 1.63, 1.71, 2.02, 1.9]}, {"hop": 5, "between": ["I", "J"], "largest_moves": "Be by 0.9 Å and Ta by 0.6 Å", "r2SCAN_energies_along_it_eV": [1.9, 2.13, 2.03, 1.98, 1.95], "is_the_highest": true}, {"hop": 6, "between": ["E", "J"], "largest_moves": "Be by 0.7 Å", "r2SCAN_energies_along_it_eV": [1.34, 1.5, 1.67, 1.97, 1.95]}], "a_sequence_of_hops_that_repeats": [1, 1, 2, 3, 4, 5, 6, 6, 5, 4, 3, 2], "at_the_highest_saddle": "Nearest to the guest are 5 O at 1.82 to 2.09 Å."}, "r2SCAN_as_relaxed_by_sites_in_the_supercell_eV": {"144": 1.81, "432": 2.13, "144, for the larger cell's form and saddle": 1.97}, "structures": {"about": "The cells are the host's r²SCAN ones. The atoms are those within 4.5 Å of the guest, in Å from it, as r²SCAN relaxed them. The saddle needn't lie beside the lowest form.", "space_group": "P6_3mc (186)", "conventional_cell_ang": [[2.69, 0.0, 0.0], [-1.345, 2.33, 0.0], [0.0, 0.0, 4.37]], "supercell_ang": [[0.0, 13.979, 0.0], [-12.106, 6.99, 0.0], [0.0, 0.0, 17.479]], "lowest_form": ["Ta 0.00 0.00 0.00", "O 1.61 -0.87 -0.29", "O -1.58 -0.94 -0.18", "O 0.06 1.83 -0.29", "O 0.05 0.03 1.92", "O 0.06 0.03 -2.10", "Be 1.51 -0.79 -2.08", "Be 0.07 1.71 -2.08", "Be -2.83 0.07 0.36", "Be -1.29 -2.53 0.49", "Be -1.39 2.51 0.32", "Be 1.49 -2.47 0.34", "Be 1.52 2.50 0.31", "Be 2.93 0.07 0.31", "Be -1.38 -0.79 2.56", "O -2.60 1.56 -0.26", "Be 0.06 1.70 2.52", "Be 1.51 -0.80 2.52", "O 0.07 -3.05 -0.22", "Be -1.23 -0.74 -2.76", "O 2.74 1.58 -0.27", "O -2.66 0.03 1.96", "O -1.29 2.37 1.92", "O 1.42 -2.31 1.94", "O -1.28 -2.32 2.03", "O 1.41 2.37 1.92", "O 2.76 0.03 1.92", "Be -2.48 -1.99 -1.21", "O -1.36 -2.29 -2.30", "Be 0.05 -3.09 -1.90", "O -2.65 0.04 -2.49", "Be -2.64 1.61 -1.94", "O 1.38 -2.31 -2.48", "O -1.29 2.37 -2.49", "O 2.77 0.04 -2.49", "O 1.42 2.38 -2.49", "Be 2.78 1.60 -1.95", "Be -2.65 1.61 2.50", "Be 0.09 -3.11 2.54", "Be 2.77 1.60 2.48", "O -2.67 -3.07 -0.12", "O -4.01 -0.78 -0.30", "O 2.79 -3.11 -0.28", "O -1.31 3.97 -0.28", "O 4.15 -0.75 -0.28", "O 1.43 3.97 -0.28", "O -1.29 -0.74 4.14", "O 0.06 1.59 4.11", "O 1.41 -0.74 4.11"], "highest_saddle": ["Ta 0.00 0.00 0.00", "O -0.88 -0.50 1.52", "O 0.65 -1.37 -1.16", "O -0.77 1.30 -1.19", "O 1.67 -0.47 1.15", "O 0.45 1.71 1.10", "O -1.85 -1.14 -0.80", "O 1.79 1.03 -1.18", "Be 0.61 2.10 -1.14", "Be -0.93 1.27 1.93", "Be 0.62 -1.44 1.94", "Be 2.01 -0.57 -1.55", "Be -0.87 -1.57 -1.89", "Be 1.89 1.09 1.72", "Be -2.22 1.98 -0.54", "Be 0.64 -2.94 -0.49", "O -2.15 1.86 1.11", "O 0.53 -2.81 1.13", "Be -2.28 -1.32 1.79", "Be -0.83 1.11 -2.88", "O -0.78 -0.53 -3.12", "Be -3.42 -0.43 -0.51", "Be -2.14 -2.79 -0.42", "O -3.49 -0.47 1.14", "Be 1.93 1.17 -2.94", "O -0.83 1.11 3.44", "O 0.54 -1.28 3.45", "O -0.77 -3.47 -1.14", "O -2.15 -2.82 1.18", "O 3.31 -1.28 -1.22", "O -3.44 1.10 -1.09", "O 1.95 -0.46 -3.24", "O 0.57 3.58 -1.18", "Be 3.28 1.88 -0.53", "O 3.18 1.83 1.08", "O 0.55 1.90 -3.28", "Be 3.25 -1.27 1.62", "Be 0.58 -1.24 -3.63", "Be 0.53 3.49 1.64", "O 1.87 1.08 3.32", "Be -0.84 -0.49 3.93", "Be -3.53 1.08 1.68", "Be -0.82 -3.62 1.70", "O -2.14 3.47 -1.10", "O 1.93 -3.60 -1.11", "O -2.19 -1.27 3.40", "Be 3.28 -2.82 -0.57", "Be 1.91 -0.47 3.90", "Be 0.55 1.88 3.90", "O -2.14 1.87 -3.31", "Be -0.82 4.27 -0.57", "O 3.22 -2.79 1.07", "Be -2.17 -1.18 -3.63", "O -0.80 4.19 1.08", "Be -2.17 3.47 1.65", "O 0.56 -2.82 -3.35", "Be 1.92 -3.62 1.66"]}, "notes_on_the_results": {"doubts": ["r²SCAN's barrier changed by +0.32 eV from the smaller supercell to the larger, so it may not be converged in the cell's size.", "In r²SCAN another form that isn't compact lies up to 0.2 eV below the one that the barrier counts from. It isn't the zero here, so the barrier may be too low by that much, or the defect may break up before it travels."]}, "warnings_in_any_run_including_those_set_aside": {"cutoff_below_recommended": "The cutoff of 420 eV is below the recommended 500 eV.", "changed_orbitals": "An atom's p, d or f electrons moved to other orbitals or atoms between two SCF runs.", "barrier_in_doubt": "The path is highest at an end point, so it has no barrier, to the accuracy of force_tolerance.", "neb_end_point": "The last end point has a residual force of 0.44 eV/Å, so the barrier from this end point is underestimated.", "neb_electronic_states": "The barrier may be based on energies from two different electronic states."}, "run_times": ["a first look at one charge, with several r²SCAN relaxations side by side, in our DFT code (145 atoms): 411 s on 16 vCPUs (AMD EPYC).", "a stretch of the search, which is many r²SCAN relaxations and elastic bands, in our DFT code, 7 runs (145 to 433 atoms): 612 to 6,262 s each on 16 vCPUs (AMD EPYC).", "r²SCAN single point, in our DFT code, 2 runs (145 atoms): 22 to 30 s each on 16 vCPUs (AMD EPYC).", "r²SCAN single point, at the higher cutoff and on the finer mesh, in our DFT code, 6 runs (433 atoms): 82 to 94 s each on 16 vCPUs (AMD EPYC).", "relaxations in r²SCAN and then in HSE06, in our DFT code (145 atoms): 73 s on 16 vCPUs (AMD EPYC).", "elastic bands in r²SCAN and then in HSE06, with their ends' relaxations, in our DFT code, 5 runs (145 atoms): 221 to 658 s each on 16 vCPUs (AMD EPYC).", "HSE06 single point, in our DFT code (145 atoms): 59 s on 16 vCPUs (AMD EPYC).", "r²SCAN single points that test a closed shell against spin-polarised states, in our DFT code, 3 runs (145 to 433 atoms): 53 to 207 s each on 16 vCPUs (AMD EPYC)."]}